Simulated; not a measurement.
{"subject": "A step of wet etching: the Si–O bond of Si(OH)₃–OC(O)CH₃, attacked in water by H₃PO₄, with 3 further water molecules", "context": "The cluster is a free molecule that stands for one site of deposited SiO₂, with no lattice to hold it. The etchant is met in hot phosphoric acid. Clusters and etchants are crossed systematically, so this needn't be a workable etch, and one step's rate isn't a film's etch rate.", "cluster_smiles": "CC(=O)[O:2][Si:1](O)(O)O", "etchant_smiles": "[OH:3]P(O)(O)=O", "numbered_atoms": "1 is the centre, 2 leaves it, and 3 or an atom like it attacks. Protons on N, O, S and halogens are free to move, so the names are of the starting forms.", "total_charge": 0, "method": {"search": "A learned potential (OrbMol-v2), with a correction for the solvent that we fitted to DFT, searched at random for the complexes, intermediates and saddles, with protons passing directly or by way of the other molecules. It kept only paths on which the named etchant breaks the named bond, though a water may bind the centre too, and which leave the cluster's other bonds whole. So an attack by another of the molecules, on another bond or on a capping group may be faster. Most of that search ran on a quicker network that we taught to copy the potential, which then refined the lowest. All structures are closed shells, so no path by way of radicals, or of the solid's own electrons and holes, was searched.", "structures_and_vibrations": "B3LYP-D4 in PySCF, in a C-PCM continuum of water with SMD's radii (but at least 2 Å for metals), then converged the lowest candidates, followed each saddle downhill to both its ends by relaxations in short steps, and gave the vibrations, by differences of its forces. Its basis is def2-SVP on H to F, and def2-TZVP on heavier atoms without the main groups' f functions, with diffuse functions on N, chalcogens and halogens. Every structure, vibration and energy here is from DFT or beyond. ", "energies": "Final energies are single points by PySCF, in the def2-TZVPD basis with density fitting, in SMD's continuum of water at 25 °C, with SMD18's radii for Br and I and at least 2 Å for each metal. Elements past Kr have def2's scalar-relativistic core potentials, and there is no other relativity, no spin–orbit coupling and no counterpoise correction. The second continuum is C-PCM, with 1.2 times the van der Waals radii (1.32 Å for H, and at least 2.4 Å for metals) and no surface tensions. The values in a vacuum are on the same structures. There most ions with two or more negative charges don't bind their last electrons, which only the basis holds in. CCSD(T) is a composite estimate of its basis limit in a vacuum, with ωB97M-V's solvation energy added: Hartree–Fock in quadruple zeta, MP2's correlation extrapolated from triple and quadruple zeta (both by PySCF), and Psi4's DLPNO-CCSD(T) less its local MP2 in triple zeta, with its normal cut-offs, but for a tight one on pairs and looser ones on triples. The bases are jun-cc-pV(n+d)Z for H, B to F and Al to Cl, cc-pwCVnZ for the d block, and aug-cc-pwCVnZ less its highest diffuse shell for the heavier p block, with core potentials from Cu on. The d block's outer cores and the heavier p block's d shells are correlated, and other cores are frozen. On 14 small reactions of ours, the local approximation was 0.014 eV (0.6% of their mean size) from canonical CCSD(T) on average, and at most 0.04 eV (3%), and bound every complex a little too weakly.", "charges_and_bond_orders": "Charges, Wiberg's bond orders (both in intrinsic atomic orbitals) and frontier levels are ωB97M-V's in SMD. Atoms are numbered by their lines in that point's own structure, and angles are in degrees.", "free_energies": "A free energy adds to each method's energy the zero-point and thermal terms of a rigid rotor and harmonic oscillator, with Grimme's free-rotor entropy for soft modes, at 1 mol/L. Each state is the lowest arrangement that was found for it, with no symmetry number or entropy of conformers, so values are for one bond. Changes of conformer and of hydrogen bonds, the moves of protons away from an intermediate's centre or within the reactants' and products' complexes, and a metal's uptake of water are all taken to be fast.", "barriers_and_rates": "The barrier is the largest rise in free energy along the path, from the separate reactants, their complex, or any intermediate that is reached before that rise's top. B3LYP-D4, with estimated thermal terms, judges which minima off the path are so reached. But where such a minimum seemed deep enough to raise the barrier, and its way in lay within about 30 kJ/mol of that top, ωB97M-V at 25 °C settles it for all methods. Every method's barrier is along the path that is lowest by ωB97M-V, which needn't be its own lowest. Rates are Eyring's, with no tunnelling or recrossing. The continuum is that of pure water at 25 °C at every temperature, which is a rough stand-in for a hot or concentrated bath, and its own entropy is counted in the energy. Bringing molecules together costs a gas's entropy here, so a barrier from the separate reactants probably grows too fast with temperature, by roughly 15 kJ/mol in 100 K, and these rates give no reliable activation energy."}, "known_errors": "These calculations missed their check against measurements, in every method. On 31 measured rates of molecules in water, ωB97M-V's barriers are 13 kJ/mol (17%) off on average, which is over a hundredfold in rate. It orders 49 of 53 clearly different pairs of molecules' rates rightly, but its differences are about as far off as the measured ones are large. Against 19 etch rates of Si, Ge and their compounds, each taken as one site's barrier, it's 27 kJ/mol (30%) off, and orders only 16 of 21 clear pairs rightly, so it doesn't predict selectivities. Its 22 activation energies are 30 kJ/mol (51%) too low on average. No molecule tested an oxidation, fluoride's attack on Si, or any bond of Si or Ge but Si–O, and nothing tested HfO₂, ZrO₂, a low-k film or any III–V compound but AlN. For Si–O bonds, ωB97M-V's barriers are 13 kJ/mol (19%) too high on average for four methylsiloxanes with H₃O⁺ and OH⁻, but 30 (30%) too low against six etch rates of silica. In our own tests, three new searches in place of the one, with an earlier and less thorough way of following them up, moved 102 barriers by 4 kJ/mol (6%) on average, 13 of them by over 10, and by at most 26. Converging and vibrating the structures again in a triple-zeta basis on every atom moved 21 smaller cases' barriers by 1.2 kJ/mol (1.4%) on average, and by at most 4. The forces leave out the grid's response. Adding it, on a finer grid, moved 34 structures' free energies by 0.3 kJ/mol on average (0.4% of a typical barrier), and by at most 3.", "separate_reactants": {"about": "The zero of every level is the cluster alone at 1 mol/L, and the etchant together with its waters at 1 mol/L, each in the continuum.", "cluster": {"centre": "Si5", "centre's_charge": 1.97, "centre's_neighbours": [{"atoms": "Si5–O4", "group": "O(C), which leaves", "length_ang": 1.675, "bond_order": 0.62, "charge": -0.71, "hydrogen_bonds_accepted": 0}, {"atoms": "Si5–O6", "group": "OH", "length_ang": 1.623, "bond_order": 0.77, "charge": -0.91, "hydrogen_bonds_accepted": 0, "angle_from_the_leaving_atom": 105}, {"atoms": "Si5–O7", "group": "OH", "length_ang": 1.622, "bond_order": 0.77, "charge": -0.91, "hydrogen_bonds_accepted": 0, "angle_from_the_leaving_atom": 107}, {"atoms": "Si5–O8", "group": "OH", "length_ang": 1.627, "bond_order": 0.77, "charge": -0.91, "hydrogen_bonds_accepted": 0, "angle_from_the_leaving_atom": 111}], "highest_filled_eV": -10.875, "lowest_empty_eV": 0.649}, "etchant_with_its_waters": {"molecules": "H₃PO₄ + 3 H₂O", "highest_filled_eV": -11.023, "imaginary_modes_counted_as_real_per_cm": ["14i"]}}, "mechanism": "associative: the centre takes a new group, and the bond breaks afterwards", "lowest_path_found": [{"point": "the reactants' complex", "molecules": "SiC₂H₆O₅ + H₃PO₄ + 3 H₂O", "free_energy_at_25_C_kJ_per_mol": {"ωB97M-V": 11.3, "PBE0-D3(BJ)": 3.1, "r²SCAN-D4": 0.3, "LC-ωPBE-D3(BJ)": 12.6, "ωB97M-V in C-PCM": 10.4}, "energy_without_thermal_terms_by_ωB97M-V_kJ_per_mol": -59.8, "centre": "Si5", "centre's_charge": 1.95, "centre's_neighbours": [{"atoms": "Si5–O4", "group": "O(C), which leaves", "length_ang": 1.697, "bond_order": 0.59, "charge": -0.69, "hydrogen_bonds_accepted": 1}, {"atoms": "Si5–O6", "group": "OH", "length_ang": 1.627, "bond_order": 0.76, "charge": -0.91, "hydrogen_bonds_accepted": 1, "angle_from_the_leaving_atom": 108}, {"atoms": "Si5–O7", "group": "OH", "length_ang": 1.621, "bond_order": 0.79, "charge": -0.9, "hydrogen_bonds_accepted": 0, "angle_from_the_leaving_atom": 111}, {"atoms": "Si5–O8", "group": "OH", "length_ang": 1.613, "bond_order": 0.8, "charge": -0.93, "hydrogen_bonds_accepted": 0, "angle_from_the_leaving_atom": 106}]}, {"point": "saddle 1", "what": "Between the two ends of its descents, Si5–O9 forms.", "unstable_mode_per_cm": "119i", "that_mode_mostly_changes": ["Si5–O9"], "free_energy_at_25_C_kJ_per_mol": {"ωB97M-V": 36.6, "PBE0-D3(BJ)": 33.6, "r²SCAN-D4": 29.1, "LC-ωPBE-D3(BJ)": 39.5, "ωB97M-V in C-PCM": 29.1}, "energy_without_thermal_terms_by_ωB97M-V_kJ_per_mol": -38.6, "centre": "Si5", "centre's_charge": 1.9, "centre's_neighbours": [{"atoms": "Si5–O4", "group": "O(C), which leaves", "length_ang": 1.741, "bond_order": 0.55, "charge": -0.67, "hydrogen_bonds_accepted": 0}, {"atoms": "Si5–O6", "group": "OH", "length_ang": 1.656, "bond_order": 0.7, "charge": -0.89, "hydrogen_bonds_accepted": 1, "angle_from_the_leaving_atom": 99}, {"atoms": "Si5–O7", "group": "OH", "length_ang": 1.629, "bond_order": 0.78, "charge": -0.92, "hydrogen_bonds_accepted": 0, "angle_from_the_leaving_atom": 95}, {"atoms": "Si5–O8", "group": "OH", "length_ang": 1.641, "bond_order": 0.75, "charge": -0.91, "hydrogen_bonds_accepted": 0, "angle_from_the_leaving_atom": 94}, {"atoms": "Si5–O9", "group": "O(P)", "length_ang": 2.223, "bond_order": 0.24, "charge": -0.99, "hydrogen_bonds_accepted": 1, "angle_from_the_leaving_atom": 176}]}, {"point": "intermediate 1", "what": "an adduct", "molecules": "SiC₂H₈PO₉⁻ + H₃O⁺ + 2 H₂O", "free_energy_at_25_C_kJ_per_mol": {"ωB97M-V": 28.3, "PBE0-D3(BJ)": 15.1, "r²SCAN-D4": 11.3, "LC-ωPBE-D3(BJ)": 21.7, "ωB97M-V in C-PCM": 22.9}, "energy_without_thermal_terms_by_ωB97M-V_kJ_per_mol": -47.8, "centre": "Si5", "centre's_charge": 1.88, "centre's_neighbours": [{"atoms": "Si5–O4", "group": "O(C), which leaves", "length_ang": 1.869, "bond_order": 0.45, "charge": -0.66, "hydrogen_bonds_accepted": 0}, {"atoms": "Si5–O6", "group": "OH", "length_ang": 1.664, "bond_order": 0.71, "charge": -0.89, "hydrogen_bonds_accepted": 1, "angle_from_the_leaving_atom": 93}, {"atoms": "Si5–O7", "group": "OH", "length_ang": 1.673, "bond_order": 0.69, "charge": -0.88, "hydrogen_bonds_accepted": 1, "angle_from_the_leaving_atom": 89}, {"atoms": "Si5–O8", "group": "OH", "length_ang": 1.669, "bond_order": 0.69, "charge": -0.87, "hydrogen_bonds_accepted": 1, "angle_from_the_leaving_atom": 88}, {"atoms": "Si5–O9", "group": "O(P)", "length_ang": 1.776, "bond_order": 0.5, "charge": -0.98, "hydrogen_bonds_accepted": 0, "angle_from_the_leaving_atom": 176}]}, {"point": "saddle 2", "what": "Between the two ends of its descents, Si5–O4 breaks, H22 moves from O8 to O3 and H23 moves from O14 to O8.", "unstable_mode_per_cm": "698i", "that_mode_mostly_changes": ["O3–H22", "O8–H22"], "free_energy_at_25_C_kJ_per_mol": {"ωB97M-V": 27.6, "PBE0-D3(BJ)": 14.0, "r²SCAN-D4": 9.1, "LC-ωPBE-D3(BJ)": 19.8, "ωB97M-V in C-PCM": 17.1}, "energy_without_thermal_terms_by_ωB97M-V_kJ_per_mol": -36.4, "note": "By ωB97M-V, with the thermal terms, it lies under a neighbouring minimum, and so is no barrier from that side.", "centre": "Si5", "centre's_charge": 1.9, "centre's_neighbours": [{"atoms": "Si5–O4", "group": "O(C), which leaves", "length_ang": 1.907, "bond_order": 0.42, "charge": -0.62, "hydrogen_bonds_accepted": 0}, {"atoms": "Si5–O6", "group": "OH", "length_ang": 1.66, "bond_order": 0.71, "charge": -0.87, "hydrogen_bonds_accepted": 1, "angle_from_the_leaving_atom": 88}, {"atoms": "Si5–O7", "group": "OH", "length_ang": 1.663, "bond_order": 0.7, "charge": -0.87, "hydrogen_bonds_accepted": 1, "angle_from_the_leaving_atom": 88}, {"atoms": "Si5–O8", "group": "OH₂", "length_ang": 1.679, "bond_order": 0.64, "charge": -0.79, "hydrogen_bonds_accepted": 0, "angle_from_the_leaving_atom": 87}, {"atoms": "Si5–O9", "group": "O(P)", "length_ang": 1.737, "bond_order": 0.55, "charge": -0.98, "hydrogen_bonds_accepted": 0, "angle_from_the_leaving_atom": 179}], "other_changing_bonds": [{"atoms": "O3–H22", "length_ang": 1.247, "bond_order": 0.37}, {"atoms": "O8–H22", "length_ang": 1.163, "bond_order": 0.45}, {"atoms": "O8–H23", "length_ang": 1.05, "bond_order": 0.6}, {"atoms": "O14–H23", "length_ang": 1.452, "bond_order": 0.23}], "other_imaginary_modes_counted_as_real_per_cm": ["2i"]}, {"point": "the products' complex", "molecules": "SiH₅PO₇ + C₂H₄O₂ + 3 H₂O", "free_energy_at_25_C_kJ_per_mol": {"ωB97M-V": -11.5, "PBE0-D3(BJ)": -22.8, "r²SCAN-D4": -23.0, "LC-ωPBE-D3(BJ)": -13.1, "ωB97M-V in C-PCM": -15.3}, "energy_without_thermal_terms_by_ωB97M-V_kJ_per_mol": -79.5, "centre": "Si5", "centre's_charge": 1.96, "centre's_neighbours": [{"atoms": "Si5–O4", "group": "O(C), which leaves", "length_ang": 3.809, "bond_order": 0, "charge": -0.6, "hydrogen_bonds_accepted": 2}, {"atoms": "Si5–O6", "group": "OH", "length_ang": 1.623, "bond_order": 0.78, "charge": -0.92, "hydrogen_bonds_accepted": 0}, {"atoms": "Si5–O7", "group": "OH", "length_ang": 1.627, "bond_order": 0.76, "charge": -0.91, "hydrogen_bonds_accepted": 0}, {"atoms": "Si5–O8", "group": "OH", "length_ang": 1.616, "bond_order": 0.8, "charge": -0.94, "hydrogen_bonds_accepted": 0}, {"atoms": "Si5–O13", "group": "O(P)", "length_ang": 1.663, "bond_order": 0.64, "charge": -0.98, "hydrogen_bonds_accepted": 0}]}], "barrier": {"at_25_C_kJ_per_mol": {"ωB97M-V": 36.6, "PBE0-D3(BJ)": 33.6, "r²SCAN-D4": 29.1, "LC-ωPBE-D3(BJ)": 39.5, "ωB97M-V in C-PCM": 29.1}, "range_over_the_methods_kJ_per_mol": 10.4, "that_range_as_percent_of_ωB97M-V's_barrier": 28, "by_ωB97M-V_it_runs": "from the separate reactants to saddle 1", "its_parts_by_ωB97M-V_kJ_per_mol": {"energy_in_a_vacuum": -137.9, "the_continuum": 99.3, "zero_point_energy": 13.1, "thermal_enthalpy": -6.1, "minus_T_times_entropy": 68.3}, "the_same_rise_by_the_structures'_B3LYP-D4_kJ_per_mol": 37.4}, "rates": [{"celsius": 25, "barrier_by_ωB97M-V_kJ_per_mol": 36.6, "log10_of_the_rate_per_second_with_1_mol_per_L_of_etchant": {"ωB97M-V": 6.4, "PBE0-D3(BJ)": 6.9, "r²SCAN-D4": 7.7, "LC-ωPBE-D3(BJ)": 5.9, "ωB97M-V in C-PCM": 7.7}, "log10_of_the_dilute_rate_constant_from_the_separate_reactants_by_ωB97M-V_L_per_mol_s": 6.4}, {"celsius": 80, "barrier_by_ωB97M-V_kJ_per_mol": 49.3, "log10_of_the_rate_per_second_with_1_mol_per_L_of_etchant": {"ωB97M-V": 5.6, "PBE0-D3(BJ)": 6.0, "r²SCAN-D4": 6.7, "LC-ωPBE-D3(BJ)": 5.2, "ωB97M-V in C-PCM": 6.7}}, {"celsius": 160, "barrier_by_ωB97M-V_kJ_per_mol": 67.7, "log10_of_the_rate_per_second_with_1_mol_per_L_of_etchant": {"ωB97M-V": 4.8, "PBE0-D3(BJ)": 5.2, "r²SCAN-D4": 5.7, "LC-ωPBE-D3(BJ)": 4.4, "ωB97M-V in C-PCM": 5.7}}], "net_reaction": {"about": "That bond's reaction with the neutral reagent, between separate molecules in the continuum with no explicit water, each at 1 mol/L but for water, which is pure. Against eight measured equilibria, ωB97M-V's net reactions are 28 kJ/mol (109%) too favourable for the four in which HF replaces a borate's OH, and 6 (47%) off on average for the rest.", "smiles": "CC(=O)O[Si](O)(O)O + O=P(O)(O)O >> CC(=O)O + O=P(O)(O)O[Si](O)(O)O", "free_energy_at_25_C_kJ_per_mol": {"ωB97M-V": -15.9, "PBE0-D3(BJ)": -17.9, "r²SCAN-D4": -16.3, "LC-ωPBE-D3(BJ)": -18.5, "CCSD(T)": -16.8, "ωB97M-V in C-PCM": -17.7}, "energy_without_thermal_terms_by_ωB97M-V_kJ_per_mol": -21.4}, "other_saddles_or_held_points": {"about": "These are the structures' own B3LYP-D4 energies, with no thermal terms, above the reactants' complex. None is on the paths above.", "list": [{"between": ["the products' complex", "an adduct"], "is_a_saddle": true, "energy_kJ_per_mol": 25.6, "changing_bonds_ang": ["O–H 1.25", "O–Si 1.89", "O–H 1.16"]}, {"between": ["intermediate 1", "an adduct"], "is_a_saddle": true, "energy_kJ_per_mol": 27.0, "changing_bonds_ang": ["O–H 1.22", "O–H 1.20"]}]}, "starts_in_the_search": 8402, "series": ["Si(OH)₃ bound to a precursor's leftover group, in which what changes is the group that leaves", "Si(OH)₃–OC(O)CH₃ with each etchant"], "structures_ang": {"the separate cluster": ["C -2.534 -0.307 -0.201", "C -1.200 0.358 -0.082", "O -1.012 1.557 0.022", "O -0.172 -0.512 -0.095", "Si 1.450 -0.107 0.027", "O 1.809 0.582 -1.398", "O 2.284 -1.489 0.184", "O 1.727 0.811 1.341", "H -3.338 0.437 -0.191", "H -2.565 -0.892 -1.133", "H -2.659 -1.015 0.633", "H 2.705 0.912 -1.568", "H 2.269 -1.978 1.021", "H 1.236 1.642 1.439"], "the reactants' complex": ["C -2.194 -2.169 0.488", "C -2.182 -0.944 -0.370", "O -3.054 -0.093 -0.397", "O -1.080 -0.834 -1.135", "Si -0.668 0.524 -2.066", "O -0.354 1.747 -1.039", "O -1.857 0.901 -3.100", "O 0.597 0.068 -2.958", "O 0.280 1.439 2.708", "P 1.421 0.702 1.940", "O 2.670 0.802 2.912", "O 1.106 -0.818 1.948", "O 1.688 1.271 0.581", "O -1.770 2.135 1.337", "O 2.801 -0.185 -1.442", "O 1.357 -2.158 -0.184", "H -1.397 -2.070 1.242", "H -3.164 -2.280 0.986", "H -1.963 -3.056 -0.119", "H 0.438 1.635 -0.438", "H -2.750 1.045 -2.750", "H 1.479 -0.021 -2.508", "H -0.557 1.695 2.165", "H 2.985 1.707 3.084", "H 1.233 -1.359 1.068", "H -2.468 1.461 1.369", "H -1.426 2.083 0.417", "H 2.605 0.419 -0.685", "H 3.716 -0.015 -1.714", "H 0.503 -1.993 -0.626", "H 2.006 -1.640 -0.713"], "saddle 1": ["C -4.397 0.320 -3.053", "C -2.916 0.327 -2.816", "O -2.087 0.247 -3.727", "O -2.576 0.429 -1.549", "Si -1.027 0.414 -0.754", "O -0.045 0.546 -2.081", "O -1.219 -1.058 -0.082", "O -1.338 1.764 0.125", "O 0.899 0.525 0.352", "P 2.283 0.110 -0.077", "O 2.537 -1.404 0.237", "O 2.489 0.330 -1.613", "O 3.428 0.929 0.578", "O 0.782 0.066 3.120", "O 0.570 -2.256 1.686", "O 3.448 0.727 3.121", "H -4.837 1.234 -2.624", "H -4.621 0.257 -4.124", "H -4.841 -0.537 -2.522", "H -0.560 0.438 -2.920", "H -0.551 -1.435 0.530", "H -0.616 2.038 0.709", "H 0.580 -1.636 2.451", "H 1.810 -1.840 0.798", "H 1.579 0.416 -2.041", "H 0.482 -3.156 2.037", "H 0.639 0.420 2.216", "H 0.121 0.493 3.687", "H 3.496 0.838 1.607", "H 3.981 -0.019 3.439", "H 2.506 0.472 3.288"], "intermediate 1": ["C -3.762 -0.011 -2.811", "C -2.424 -0.442 -2.277", "O -1.755 -1.338 -2.820", "O -2.029 0.197 -1.213", "Si -0.525 0.036 -0.117", "O 0.223 -1.023 -1.160", "O -1.513 -0.559 1.095", "O -0.321 1.686 -0.262", "O 0.869 -0.002 0.983", "P 2.059 -0.907 1.351", "O 1.752 -1.661 2.689", "O 2.166 -1.999 0.212", "O 3.347 -0.164 1.530", "O 1.614 3.314 0.583", "O 3.777 2.085 0.549", "O -0.666 -2.546 2.750", "H -3.731 1.065 -3.042", "H -4.029 -0.580 -3.709", "H -4.526 -0.157 -2.032", "H -0.362 -1.326 -1.905", "H -2.445 -0.642 0.845", "H -0.970 2.128 -0.828", "H 0.881 2.697 0.305", "H 0.820 -2.079 2.737", "H 1.471 -1.820 -0.496", "H 2.851 2.615 0.559", "H 1.400 3.588 1.489", "H 3.602 1.122 0.936", "H 4.060 1.989 -0.378", "H -1.062 -1.870 2.143", "H -0.773 -3.395 2.294"], "saddle 2": ["C -3.974 0.060 -2.380", "C -2.803 0.504 -1.566", "O -2.636 1.727 -1.287", "O -1.983 -0.398 -1.166", "Si -0.385 -0.290 -0.131", "O -1.113 -1.269 0.994", "O 0.419 -0.964 -1.421", "O -0.636 1.369 -0.056", "O 1.077 -0.160 0.799", "P 2.471 -0.822 0.959", "O 2.449 -1.726 2.239", "O 2.629 -1.802 -0.279", "O 3.589 0.150 1.066", "O 0.789 3.121 1.016", "O 3.332 2.724 0.288", "O 0.289 -3.132 2.435", "H -4.604 0.910 -2.663", "H -3.606 -0.458 -3.279", "H -4.556 -0.669 -1.796", "H -2.023 -1.534 0.794", "H -0.109 -1.249 -2.182", "H -1.588 1.740 -0.612", "H -0.012 2.067 0.418", "H 1.637 -2.338 2.326", "H 1.897 -1.664 -0.941", "H 0.780 3.053 1.984", "H 1.746 3.003 0.748", "H 3.461 1.769 0.521", "H 3.438 2.768 -0.674", "H -0.301 -2.533 1.915", "H 0.325 -3.959 1.930"], "the products' complex": ["C 0.578 3.225 -2.625", "C 0.169 2.358 -1.474", "O 1.169 1.786 -0.846", "O -1.012 2.177 -1.155", "Si -1.416 -1.593 -0.791", "O -2.214 -0.284 -1.324", "O -2.389 -2.886 -0.964", "O -0.049 -1.901 -1.596", "O 0.850 0.174 1.156", "P -0.239 -0.575 1.858", "O -1.227 0.314 2.660", "O 0.263 -1.588 2.926", "O -1.084 -1.415 0.828", "O 2.279 -1.733 -0.247", "O -2.110 2.327 1.386", "O 1.898 -3.315 1.968", "H 1.439 3.850 -2.348", "H -0.263 3.844 -2.958", "H 0.897 2.569 -3.452", "H -1.790 0.600 -1.246", "H -3.319 -2.818 -0.701", "H 0.837 -1.881 -1.148", "H 3.101 -1.535 -0.722", "H -1.585 1.149 2.164", "H 0.929 -2.295 2.584", "H 0.885 1.183 -0.085", "H 2.026 -0.912 0.233", "H -1.826 3.169 1.777", "H -1.686 2.293 0.498", "H 2.192 -2.861 1.141", "H 2.698 -3.425 2.505"]}, "run_times": ["search by a learned potential (OrbMol-v2) plus a model of solvation (31 atoms): 734 s on 32 vCPUs (AMD EPYC).", "convergence of saddles, with the descents to their ends, by B3LYP-D4 in C-PCM water, in PySCF, 4 runs (31 atoms): 836 to 1,321 s each on 16 vCPUs (AMD EPYC, Intel Xeon).", "relaxation of the lowest candidates by B3LYP-D4 in C-PCM water, in PySCF, 4 runs (31 atoms): 77 to 1,089 s each on 16 vCPUs (AMD EPYC, Intel Xeon).", "vibrations by B3LYP-D4 in C-PCM water, in PySCF, 5 runs (31 atoms): 961 to 1,073 s each on 32 vCPUs (AMD EPYC, Intel Xeon).", "def2-TZVPD single points in PySCF, in four functionals in SMD water, and in ωB97M-V also in C-PCM and a vacuum, 8 runs (31 atoms): 829 to 1,303 s each on 8 vCPUs (AMD EPYC, Intel Xeon).", "search by a learned potential (OrbMol-v2) plus a model of solvation, 3 runs (14 to 17 atoms): 91 to 428 s each on 16 vCPUs (AMD EPYC, Intel Xeon).", "relaxation of the lowest candidates by B3LYP-D4 in C-PCM water, in PySCF, 4 runs (8 to 17 atoms): 30 to 276 s each on 4 vCPUs (AMD EPYC).", "vibrations by B3LYP-D4 in C-PCM water, in PySCF, 3 runs (14 to 17 atoms): 160 to 212 s each on 16 vCPUs (AMD EPYC).", "search by a learned potential (OrbMol-v2) plus a model of solvation, 2 runs (8 atoms): 22 to 161 s each on 4 vCPUs (AMD EPYC).", "vibrations by B3LYP-D4 in C-PCM water, in PySCF, 2 runs (8 atoms): 50 to 79 s each on 4 vCPUs (AMD EPYC).", "relaxation of the lowest candidates by B3LYP-D4 in C-PCM water, in PySCF (14 atoms): 173 s on 8 vCPUs (Intel Xeon).", "def2-TZVPD single points in PySCF, in four functionals in SMD water, and in ωB97M-V also in C-PCM and a vacuum, 5 runs (8 to 17 atoms): 44 to 249 s each on 4 vCPUs (AMD EPYC, Intel Xeon)."]}